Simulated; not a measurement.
{"formula": "BaHg2O2Cl2", "space_group": "P4/mbm", "property": "large polarons", "method": {"name": "r²SCAN, by Fröhlich's model and Feynman's solution of it, from the band masses, the Born charges and the vibrations at Γ", "program": "dft", "known_error": "In our tests on six simple semiconductors and halides, the electrons' coupling lay within 20% of the value that follows from measurements in five (listed by Devreese, arXiv:cond-mat/0004497) and was half of it in CuCl (whose measured phonon we took from memory), and holes, edges of d or f bands and compounds of Pb, Bi or Po weren't tested."}, "notes": ["Spin–orbit coupling is left out. Where an edge is made of the levels of Hg, other than s levels, it can change that carrier's mass severalfold, and the other values change with the mass.", "Masses are in electron masses, at the polar phonons' energy from each band edge, and α is the Fröhlich coupling. The model leaves out short-range forces, which can trap a carrier whatever its α.", "The remaining notes are on the crystal's structure and ground state.", "The gap in r²SCAN is typically 20 to 30% too narrow, by our tests."], "caution": "Some of these results are doubtful; see the notes after them.", "structure": {"cell": {"a": 11.906, "c": 4.343}, "sites": [["Ba", "4g", 0.1361, 0.6361, 0], ["Hg", "8j", 0.078, 0.1727, 0.5], ["O", "8j", 0.086, 0.7714, 0.5], ["Cl", "2a", 0, 0, 0], ["Cl", "2c", 0, 0.5, 0.5], ["Cl", "4g", 0.329, 0.829, 0]], "relaxed_in": "r²SCAN", "starting_structure": "a calculated one from the Materials Project"}, "values": {"electron_frohlich_coupling": 2.42, "electron_polaron_binding_meV": 66, "electron_polaron_mass_m_e": 0.64, "hole_frohlich_coupling": 4.11, "hole_polaron_binding_meV": 114, "hole_polaron_mass_m_e": 3.2, "mean_longitudinal_polar_phonon_meV": 26}, "ground_state": {"method": "r²SCAN", "program": "dft", "energy_above_hull_meV_per_atom": 0, "magnetic_order": "none"}, "notes_on_the_results": {"notes": ["ε∞ is 4.05 and ε₀ is 12.1, and 1/ε∞ − 1/ε₀, as a mean over directions, is 0.164. The longitudinal polar modes that screen most lie between 17 and 68 meV. One mean stands for them only roughly.", "Electrons, at Γ: the conductivity mass is 0.39, and α uses ⟨√m⟩² = 0.40. Summed over the polar modes, α is 2.42, and with a mean phonon of 26 meV the length √(ħ/2mω) is 19.0 Å. The polaron is bound by 66.3 meV, and its mass is 0.64.", "Holes, at M: the conductivity mass is 1.0, and α uses ⟨√m⟩² = 1.1, over 2 bands. Summed over the polar modes, α is 4.11, and with a mean phonon of 26 meV the length √(ħ/2mω) is 11.3 Å. The polaron is bound by 114 meV, and its mass is 3.2. The bands' mixing, which is left out, would make the polaron heavier. By direction and band, the masses run from about 0.65 to 3.3 or more, so one mass stands for them only roughly."]}, "run_times": {"this_property": ["r²SCAN DFPT Γ-point phonons, permittivity and Born charges with their ground state (28 atoms, 24 k-points, further k-points of its own for the field's response): 2.6 min on 16 vCPUs (AMD EPYC).", "r²SCAN single point with band energies, 3 runs (28 atoms, 16 k-points): from 10 s (bands at 11 k-points) to 40 s (bands at 49 k-points) on 16 vCPUs, summing to 76 s.", "r²SCAN single point with band energies (28 atoms, 16 k-points, bands at 9 k-points): 19 s on 4 vCPUs (AMD EPYC).", "Together these used 63 vCPU-minutes."]}}